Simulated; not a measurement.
{"material": "amorphous La₀.₉Sr₀.₁O₁.₄₅ on Si", "family": "amorphous insulators on silicon, germanium and other cubic channels", "design": {"channel": "Si", "host": "La", "guest": "Sr", "share": 0.1, "nitrogen": 0}, "what": "one periodic stack of amorphous La₀.₉Sr₀.₁O₁.₄₅ and Si(001), with two interfaces", "formula": "La36Sr4O74Si88", "method": "A stack is periodic, with two abrupt interfaces on Si(001), and has no native oxide, interlayer, hydrogen or fixed charge. The insulator has just enough extra anions to take the electrons of the faces' cut bonds. The insulator was melted and quenched between the faces by the learned potential PET-MAD, with every mass set to 25 u, under restraints that keep the channel whole, its back bonds free of anions, the anions apart and the film unpolarised. Then r²SCAN relaxed it for up to about eight steps at one k-point, with the channel's inner planes held, and lined up the two sides by the potentials at their atoms. The insulator's edges are medians over 6 cells of the glass alone, which PET-MAD quenched and r²SCAN relaxed. They are from PBE0 with 1/ε∞ of exact exchange, in one snapshot of PET-MAD's zero-point and 300 K vibrations. The channel's edges are HSE06's at r²SCAN's lattice, with the valence edge raised as spin–orbit coupling raises r²SCAN's. The code is our DFT code, but for the channel's lattice and spin–orbit shift and the glass's ε∞, which are VASP's.", "check_against_measurements": {"summary": "This method failed its check, against internal photoemission from one group on 12 channels and photoemission from seven groups on silicon. Between channels, a change in the insulator's conduction edge over the channel's valence edge was 0.68 eV off (root mean square), where 0.5 was allowed and predicting no change gives 0.70. A change of insulator was 0.69 eV off for electrons, against 0.64, and 0.87 for holes, against 0.92. Without silica, both were about twice as far off as predicting no change. Against internal photoemission, the conduction edges of insulators other than silica lay 0.5 eV too low on silicon, on average, and 0.5 eV too high on germanium. Barriers for holes were 0.7 eV too high on average, and Al₂O₃'s and HfO₂'s on silicon 0.9 to 2.3 eV too high. Nine of the alloy channels weren't compared, SiGe among them. The channel's gap, which the barrier for electrons subtracts, is unchecked, as are the density, the permittivity and the bonds.", "properties": {}}, "caveats": ["The potential feels no long-range field, and it sets where the ions near the interface end up, and so the interface's dipole. Melting eight pairs again in r²SCAN moved their mean barriers by up to 0.7 eV, and the standard errors leave that out.", "A stack has a gap if r²SCAN gives it over 0.3 eV at its one k-point. The others are averaged in, and the mean is unsound if they are the majority.", "By our own rule, a cell is partly crystallised if its cations' strongest Bragg peak is over half a perfect crystal's. Glassy ones have 0.15 to 0.4 of it, and some lie between.", "The hybrid's gaps of these glasses can miss those of real films by about 2 eV either way. Silica's is 9.9 eV against a measured 8.9 (Afanas'ev and Stesmans, 2000)."], "against_photoemission": "This very pair wasn't compared. In the check's AlLaO₃ on Si, the insulator's conduction edge over the channel's valence edge is within 0.1 eV of one group's measured value, and the barrier for holes is 0.36 eV above what follows from that group's gap of the insulator. In the check's LaLuO₃ on Si, the insulator's conduction edge over the channel's valence edge is 0.12 eV below one group's measured value, and the barrier for holes is 0.21 eV above what follows from that group's gap of the insulator. In the check's LaScO₃ on Si, the insulator's conduction edge over the channel's valence edge is 0.18 eV below one group's measured value, and the barrier for holes is within 0.1 eV of what follows from that group's gap of the insulator. This design may miss by another amount.", "this_stack": {"electron_barrier_ev": 1.638, "hole_barrier_ev": 1.953, "r2scan_gap_at_one_k_point_ev": 1.047}, "mean_of_all_stacks": {"electron_barrier_ev": 1.346, "hole_barrier_ev": 2.245, "percent_with_a_gap": 90.0}, "partly_crystallised": false, "strongest_bragg_peak_of_the_cations": 0.336, "mean_atom_of_the_channel_faces": {"bonds_to_insulator_anions": 2.0, "bonds_to_insulator_cations": 0.0, "bonds_along_the_face": 0.0, "share_with_under_four_bonds": 0.0}, "largest_force_left_ev_angstrom": 0.137, "quench_ps": 13.8, "structure_from_learned_potential": {"lattice_angstrom": [[10.88, 0.0, 0.0], [0.0, 10.88, 0.0], [0.0, 0.0, 32.289]], "sites_fractional": [["Si", 0.9803, 0.9936, 0.4172], ["Si", 0.2873, 0.2634, 0.4269], ["Si", 0.9862, 0.4763, 0.4197], ["Si", 0.2582, 0.7873, 0.424], ["Si", 0.4879, 0.9783, 0.4264], ["Si", 0.7654, 0.2711, 0.4228], ["Si", 0.4711, 0.4922, 0.4262], ["Si", 0.7871, 0.7634, 0.4223], ["Si", 0.1321, 0.363, 0.3819], ["Si", 0.3887, 0.1257, 0.3823], ["Si", 0.1273, 0.8875, 0.3775], ["Si", 0.3638, 0.6308, 0.3832], ["Si", 0.6203, 0.3844, 0.3833], ["Si", 0.8663, 0.1309, 0.3781], ["Si", 0.6286, 0.8679, 0.3835], ["Si", 0.8844, 0.6238, 0.3784], ["Si", 0.0017, 0.249, 0.3372], ["Si", 0.257, 0.0087, 0.3373], ["Si", 0.0061, 0.7527, 0.3367], ["Si", 0.2475, 0.4999, 0.3389], ["Si", 0.5058, 0.2532, 0.3385], ["Si", 0.7445, 0.9979, 0.338], ["Si", 0.4987, 0.7477, 0.3395], ["Si", 0.7491, 0.5019, 0.3382], ["Si", 0.125, 0.125, 0.2948], ["Si", 0.375, 0.375, 0.2948], ["Si", 0.125, 0.625, 0.2948], ["Si", 0.375, 0.875, 0.2948], ["Si", 0.625, 0.125, 0.2948], ["Si", 0.875, 0.375, 0.2948], ["Si", 0.625, 0.625, 0.2948], ["Si", 0.875, 0.875, 0.2948], ["Si", 0.0, 0.0, 0.2527], ["Si", 0.25, 0.25, 0.2527], ["Si", 0.0, 0.5, 0.2527], ["Si", 0.25, 0.75, 0.2527], ["Si", 0.5, 0.0, 0.2527], ["Si", 0.75, 0.25, 0.2527], ["Si", 0.5, 0.5, 0.2527], ["Si", 0.75, 0.75, 0.2527], ["Si", 0.125, 0.375, 0.2106], ["Si", 0.375, 0.125, 0.2106], ["Si", 0.125, 0.875, 0.2106], ["Si", 0.375, 0.625, 0.2106], ["Si", 0.625, 0.375, 0.2106], ["Si", 0.875, 0.125, 0.2106], ["Si", 0.625, 0.875, 0.2106], ["Si", 0.875, 0.625, 0.2106], ["Si", 0.0, 0.25, 0.1685], ["Si", 0.25, 0.0, 0.1685], ["Si", 0.0, 0.75, 0.1685], ["Si", 0.25, 0.5, 0.1685], ["Si", 0.5, 0.25, 0.1685], ["Si", 0.75, 0.0, 0.1685], ["Si", 0.5, 0.75, 0.1685], ["Si", 0.75, 0.5, 0.1685], ["Si", 0.125, 0.125, 0.1264], ["Si", 0.375, 0.375, 0.1264], ["Si", 0.125, 0.625, 0.1264], ["Si", 0.375, 0.875, 0.1264], ["Si", 0.625, 0.125, 0.1264], ["Si", 0.875, 0.375, 0.1264], ["Si", 0.625, 0.625, 0.1264], ["Si", 0.875, 0.875, 0.1264], ["Si", 0.0025, 0.9963, 0.0852], ["Si", 0.2486, 0.2533, 0.0854], ["Si", 0.9994, 0.5014, 0.0825], ["Si", 0.2509, 0.7497, 0.0833], ["Si", 0.5029, 0.9984, 0.0831], ["Si", 0.7516, 0.2499, 0.0839], ["Si", 0.5005, 0.5033, 0.0852], ["Si", 0.7483, 0.7518, 0.0831], ["Si", 0.1303, 0.3779, 0.0409], ["Si", 0.3774, 0.1321, 0.0447], ["Si", 0.1244, 0.8726, 0.041], ["Si", 0.383, 0.6307, 0.0415], ["Si", 0.63, 0.3838, 0.0439], ["Si", 0.8818, 0.1235, 0.0438], ["Si", 0.6273, 0.8768, 0.0378], ["Si", 0.8724, 0.6272, 0.0399], ["Si", 0.0276, 0.2224, 0.0024], ["Si", 0.2363, 0.0233, 0.0046], ["Si", 0.9763, 0.7706, 0.9975], ["Si", 0.278, 0.4892, 0.0006], ["Si", 0.4842, 0.2811, 0.0054], ["Si", 0.7796, 0.9877, 0.9995], ["Si", 0.5227, 0.7291, 0.9945], ["Si", 0.7295, 0.5194, 0.9974], ["O", 0.2905, 0.7034, 0.8691], ["La", 0.2548, 0.2332, 0.7727], ["La", 0.4471, 0.0043, 0.6361], ["O", 0.0445, 0.5782, 0.803], ["La", 0.0386, 0.3784, 0.5938], ["O", 0.4652, 0.5528, 0.7314], ["O", 0.9302, 0.0865, 0.8742], ["O", 0.0406, 0.5047, 0.4651], ["O", 0.2335, 0.3595, 0.7146], ["O", 0.9214, 0.4152, 0.8783], ["O", 0.9507, 0.4323, 0.7354], ["O", 0.6563, 0.6437, 0.5489], ["O", 0.3018, 0.4406, 0.8001], ["O", 0.7172, 0.1363, 0.5999], ["O", 0.4718, 0.7784, 0.9499], ["O", 0.9888, 0.8648, 0.8205], ["La", 0.921, 0.8806, 0.8883], ["O", 0.0195, 0.7178, 0.9525], ["La", 0.714, 0.4749, 0.5015], ["O", 0.9717, 0.2685, 0.9591], ["La", 0.5103, 0.0208, 0.9425], ["O", 0.4511, 0.8542, 0.8085], ["O", 0.5194, 0.5567, 0.4684], ["La", 0.2211, 0.8453, 0.8164], ["La", 0.0397, 0.261, 0.489], ["O", 0.2469, 0.1957, 0.4694], ["O", 0.6104, 0.3312, 0.5426], ["La", 0.768, 0.8561, 0.6833], ["La", 0.188, 0.5857, 0.5122], ["O", 0.7922, 0.1878, 0.7779], ["O", 0.759, 0.7077, 0.4677], ["La", 0.9289, 0.0517, 0.5935], ["O", 0.4243, 0.1813, 0.6761], ["O", 0.8978, 0.9189, 0.7386], ["La", 0.3786, 0.3539, 0.5636], ["O", 0.4089, 0.1451, 0.892], ["La", 0.8431, 0.658, 0.5875], ["O", 0.4099, 0.7757, 0.655], ["La", 0.8093, 0.2238, 0.9115], ["O", 0.8471, 0.4646, 0.554], ["La", 0.7391, 0.5246, 0.8774], ["O", 0.7407, 0.5102, 0.8033], ["O", 0.2263, 0.5544, 0.9593], ["Sr", 0.6274, 0.1688, 0.7224], ["La", 0.795, 0.5294, 0.6975], ["O", 0.7014, 0.7201, 0.7346], ["La", 0.089, 0.8787, 0.7017], ["O", 0.5125, 0.447, 0.6141], ["La", 0.6503, 0.1214, 0.5296], ["O", 0.7049, 0.6897, 0.6417], ["O", 0.1339, 0.1228, 0.9878], ["La", 0.1846, 0.5006, 0.8504], ["O", 0.0017, 0.2122, 0.6355], ["O", 0.2529, 0.3378, 0.6211], ["O", 0.3734, 0.3826, 0.441], ["O", 0.0451, 0.694, 0.5523], ["La", 0.3147, 0.0083, 0.5179], ["O", 0.2358, 0.7688, 0.7466], ["O", 0.2365, 0.982, 0.6488], ["O", 0.2341, 0.3451, 0.8952], ["La", 0.1653, 0.1443, 0.8807], ["La", 0.466, 0.7641, 0.7243], ["O", 0.5771, 0.9498, 0.882], ["La", 0.5005, 0.6657, 0.5999], ["O", 0.3753, 0.8777, 0.4398], ["O", 0.9573, 0.8753, 0.6407], ["O", 0.4294, 0.1314, 0.5596], ["O", 0.3272, 0.5843, 0.5652], ["La", 0.7102, 0.347, 0.609], ["O", 0.9602, 0.2218, 0.5492], ["La", 0.1843, 0.1859, 0.6693], ["O", 0.9775, 0.6857, 0.717], ["La", 0.5224, 0.4496, 0.791], ["O", 0.7348, 0.0485, 0.9563], ["O", 0.0911, 0.2516, 0.8183], ["O", 0.8746, 0.3765, 0.4347], ["O", 0.8198, 0.9477, 0.5386], ["La", 0.4498, 0.3508, 0.9062], ["La", 0.9016, 0.3669, 0.799], ["Sr", 0.0138, 0.4784, 0.9445], ["O", 0.8878, 0.8767, 0.4317], ["O", 0.5802, 0.9578, 0.6938], ["La", 0.236, 0.7742, 0.9345], ["O", 0.2758, 0.0561, 0.8237], ["La", 0.9555, 0.0627, 0.7862], ["O", 0.7294, 0.2317, 0.4694], ["Sr", 0.2013, 0.8082, 0.5972], ["O", 0.6557, 0.3626, 0.6848], ["O", 0.0263, 0.045, 0.4617], ["Sr", 0.5598, 0.77, 0.4964], ["La", 0.8662, 0.7192, 0.7829], ["O", 0.4088, 0.8575, 0.5588], ["O", 0.8832, 0.492, 0.6347], ["O", 0.1688, 0.3789, 0.5332], ["La", 0.5238, 0.7507, 0.8644], ["O", 0.3821, 0.3834, 0.9865], ["O", 0.8792, 0.8809, 0.9844], ["La", 0.1322, 0.5491, 0.7372], ["O", 0.5447, 0.2315, 0.9628], ["O", 0.1886, 0.7638, 0.4677], ["La", 0.4287, 0.3963, 0.6773], ["O", 0.4809, 0.237, 0.78], ["O", 0.1338, 0.9102, 0.8926], ["La", 0.9793, 0.8604, 0.5053], ["O", 0.6481, 0.3082, 0.878], ["O", 0.6239, 0.6212, 0.9834], ["O", 0.1229, 0.9624, 0.5484], ["O", 0.5314, 0.0088, 0.4739], ["O", 0.5169, 0.5295, 0.8621], ["O", 0.7842, 0.4653, 0.9549], ["La", 0.4933, 0.0695, 0.8295], ["O", 0.3034, 0.9679, 0.9641], ["O", 0.7615, 0.7328, 0.8614], ["O", 0.1234, 0.0791, 0.7367]]}, "structure_after_r2scan": {"lattice_angstrom": [[10.88, 0.0, 0.0], [0.0, 10.88, 0.0], [0.0, 0.0, 32.289]], "sites_fractional": [["Si", 0.9779, 0.9918, 0.4158], ["Si", 0.2833, 0.264, 0.425], ["Si", 0.9833, 0.4736, 0.4177], ["Si", 0.2536, 0.7845, 0.4222], ["Si", 0.4837, 0.976, 0.4247], ["Si", 0.7601, 0.2714, 0.4214], ["Si", 0.4695, 0.4924, 0.4242], ["Si", 0.7837, 0.7617, 0.4207], ["Si", 0.1299, 0.3626, 0.3803], ["Si", 0.3863, 0.1258, 0.3814], ["Si", 0.1248, 0.8871, 0.3762], ["Si", 0.3609, 0.6297, 0.3819], ["Si", 0.6177, 0.3845, 0.3817], ["Si", 0.8632, 0.1301, 0.3776], ["Si", 0.6256, 0.8669, 0.3825], ["Si", 0.8822, 0.6228, 0.3773], ["Si", 0.9997, 0.2472, 0.3367], ["Si", 0.2561, 0.0078, 0.3367], ["Si", 0.0045, 0.7517, 0.336], ["Si", 0.2464, 0.4987, 0.3379], ["Si", 0.5045, 0.2522, 0.3376], ["Si", 0.7434, 0.9962, 0.3374], ["Si", 0.4969, 0.7465, 0.3387], ["Si", 0.7482, 0.5006, 0.3373], ["Si", 0.125, 0.125, 0.2948], ["Si", 0.375, 0.375, 0.2948], ["Si", 0.125, 0.625, 0.2948], ["Si", 0.375, 0.875, 0.2948], ["Si", 0.625, 0.125, 0.2948], ["Si", 0.875, 0.375, 0.2948], ["Si", 0.625, 0.625, 0.2948], ["Si", 0.875, 0.875, 0.2948], ["Si", 0.0, 0.0, 0.2527], ["Si", 0.25, 0.25, 0.2527], ["Si", 0.0, 0.5, 0.2527], ["Si", 0.25, 0.75, 0.2527], ["Si", 0.5, 0.0, 0.2527], ["Si", 0.75, 0.25, 0.2527], ["Si", 0.5, 0.5, 0.2527], ["Si", 0.75, 0.75, 0.2527], ["Si", 0.125, 0.375, 0.2106], ["Si", 0.375, 0.125, 0.2106], ["Si", 0.125, 0.875, 0.2106], ["Si", 0.375, 0.625, 0.2106], ["Si", 0.625, 0.375, 0.2106], ["Si", 0.875, 0.125, 0.2106], ["Si", 0.625, 0.875, 0.2106], ["Si", 0.875, 0.625, 0.2106], ["Si", 0.0, 0.25, 0.1685], ["Si", 0.25, 0.0, 0.1685], ["Si", 0.0, 0.75, 0.1685], ["Si", 0.25, 0.5, 0.1685], ["Si", 0.5, 0.25, 0.1685], ["Si", 0.75, 0.0, 0.1685], ["Si", 0.5, 0.75, 0.1685], ["Si", 0.75, 0.5, 0.1685], ["Si", 0.125, 0.125, 0.1264], ["Si", 0.375, 0.375, 0.1264], ["Si", 0.125, 0.625, 0.1264], ["Si", 0.375, 0.875, 0.1264], ["Si", 0.625, 0.125, 0.1264], ["Si", 0.875, 0.375, 0.1264], ["Si", 0.625, 0.625, 0.1264], ["Si", 0.875, 0.875, 0.1264], ["Si", 0.0, 0.9976, 0.0846], ["Si", 0.2492, 0.252, 0.0849], ["Si", 0.0002, 0.4996, 0.0826], ["Si", 0.2505, 0.7491, 0.0831], ["Si", 0.5015, 0.9985, 0.0831], ["Si", 0.7511, 0.2496, 0.0838], ["Si", 0.4997, 0.5027, 0.0853], ["Si", 0.7479, 0.7501, 0.0836], ["Si", 0.1282, 0.3747, 0.0403], ["Si", 0.3759, 0.1288, 0.0433], ["Si", 0.1212, 0.8704, 0.0411], ["Si", 0.38, 0.6263, 0.0412], ["Si", 0.6262, 0.3805, 0.0439], ["Si", 0.8756, 0.1219, 0.042], ["Si", 0.6219, 0.8705, 0.0389], ["Si", 0.8697, 0.623, 0.0407], ["Si", 0.0243, 0.2209, 0.0009], ["Si", 0.2311, 0.02, 0.0038], ["Si", 0.9717, 0.7667, 0.9985], ["Si", 0.2762, 0.485, 0.9994], ["Si", 0.4839, 0.2774, 0.0035], ["Si", 0.7711, 0.9778, 1.0], ["Si", 0.5184, 0.7244, 0.9941], ["Si", 0.725, 0.517, 0.9981], ["O", 0.2748, 0.704, 0.8691], ["La", 0.2268, 0.2321, 0.7744], ["La", 0.4262, 0.9967, 0.6357], ["O", 0.0645, 0.6329, 0.8046], ["La", 0.0212, 0.3705, 0.5932], ["O", 0.4317, 0.5497, 0.7321], ["O", 0.9046, 0.0949, 0.8817], ["O", 0.0375, 0.501, 0.4628], ["O", 0.2121, 0.3538, 0.7146], ["O", 0.9302, 0.4592, 0.8753], ["O", 0.9327, 0.4437, 0.7499], ["O", 0.651, 0.6432, 0.5495], ["O", 0.2703, 0.4377, 0.8003], ["O", 0.7038, 0.1329, 0.5996], ["O", 0.4635, 0.775, 0.9505], ["O", 0.9577, 0.8742, 0.8212], ["La", 0.8944, 0.8853, 0.8898], ["O", 0.0125, 0.7121, 0.9537], ["La", 0.7067, 0.4726, 0.5037], ["O", 0.9719, 0.2665, 0.957], ["La", 0.4965, 0.0135, 0.9397], ["O", 0.428, 0.8432, 0.8039], ["O", 0.5209, 0.5587, 0.4653], ["La", 0.1893, 0.8301, 0.8156], ["La", 0.0314, 0.256, 0.4887], ["O", 0.2405, 0.1952, 0.4668], ["O", 0.6013, 0.3294, 0.5432], ["La", 0.745, 0.8436, 0.6845], ["La", 0.177, 0.5827, 0.512], ["O", 0.7649, 0.177, 0.7768], ["O", 0.7587, 0.7084, 0.4664], ["La", 0.911, 0.0453, 0.5934], ["O", 0.4042, 0.1747, 0.6746], ["O", 0.8807, 0.9088, 0.7367], ["La", 0.3645, 0.3476, 0.5641], ["O", 0.3987, 0.1419, 0.8904], ["La", 0.8354, 0.6557, 0.5911], ["O", 0.3865, 0.7707, 0.6525], ["La", 0.7807, 0.2209, 0.9229], ["O", 0.8412, 0.4631, 0.555], ["La", 0.7265, 0.528, 0.8805], ["O", 0.7163, 0.5079, 0.8067], ["O", 0.2246, 0.5505, 0.9582], ["Sr", 0.6028, 0.1612, 0.7226], ["La", 0.787, 0.5205, 0.7012], ["O", 0.6887, 0.7059, 0.7356], ["La", 0.0698, 0.8706, 0.6993], ["O", 0.4963, 0.4421, 0.6153], ["La", 0.6391, 0.1211, 0.529], ["O", 0.6855, 0.6804, 0.6419], ["O", 0.1296, 0.1204, 0.9873], ["La", 0.1556, 0.5, 0.8529], ["O", 0.9816, 0.2051, 0.6349], ["O", 0.2342, 0.3364, 0.6213], ["O", 0.3714, 0.3823, 0.4383], ["O", 0.0344, 0.6914, 0.5517], ["La", 0.303, 0.0013, 0.5162], ["O", 0.2199, 0.7681, 0.7423], ["O", 0.2132, 0.9793, 0.6467], ["O", 0.2186, 0.3375, 0.8954], ["La", 0.1362, 0.1388, 0.8815], ["La", 0.4392, 0.762, 0.7241], ["O", 0.5534, 0.9409, 0.8789], ["La", 0.4881, 0.6592, 0.5991], ["O", 0.3704, 0.8761, 0.4363], ["O", 0.9329, 0.8598, 0.6373], ["O", 0.4184, 0.1246, 0.557], ["O", 0.3298, 0.5691, 0.5592], ["La", 0.694, 0.343, 0.6118], ["O", 0.9453, 0.2138, 0.5474], ["La", 0.1652, 0.1818, 0.6694], ["O", 0.966, 0.6763, 0.7145], ["La", 0.4967, 0.4482, 0.7912], ["O", 0.72, 0.0276, 0.9558], ["O", 0.0597, 0.2442, 0.8196], ["O", 0.8718, 0.3742, 0.4316], ["O", 0.8034, 0.9445, 0.5365], ["La", 0.4314, 0.3457, 0.9043], ["La", 0.8614, 0.3482, 0.8065], ["Sr", 0.0086, 0.4792, 0.9459], ["O", 0.8851, 0.8747, 0.4286], ["O", 0.5569, 0.9483, 0.6936], ["La", 0.222, 0.7728, 0.9335], ["O", 0.2462, 0.0502, 0.8233], ["La", 0.9343, 0.0567, 0.7828], ["O", 0.7222, 0.2337, 0.4678], ["Sr", 0.1853, 0.8075, 0.5962], ["O", 0.6382, 0.357, 0.6872], ["O", 0.0232, 0.0402, 0.4606], ["Sr", 0.5606, 0.77, 0.4971], ["La", 0.8535, 0.7107, 0.7854], ["O", 0.3937, 0.85, 0.5566], ["O", 0.8709, 0.484, 0.6373], ["O", 0.1556, 0.3736, 0.5327], ["La", 0.5038, 0.7428, 0.8604], ["O", 0.3814, 0.3797, 0.9848], ["O", 0.8748, 0.8762, 0.9848], ["La", 0.1264, 0.5504, 0.7408], ["O", 0.5467, 0.2276, 0.961], ["O", 0.1844, 0.7596, 0.4657], ["La", 0.4089, 0.3907, 0.6781], ["O", 0.4556, 0.2353, 0.7801], ["O", 0.1097, 0.9061, 0.893], ["La", 0.965, 0.8567, 0.5047], ["O", 0.6544, 0.3152, 0.8795], ["O", 0.6231, 0.6199, 0.9817], ["O", 0.1092, 0.9576, 0.5464], ["O", 0.5259, 0.0054, 0.4721], ["O", 0.4951, 0.5215, 0.8627], ["O", 0.7803, 0.456, 0.9564], ["La", 0.4612, 0.0576, 0.8268], ["O", 0.2928, 0.9647, 0.9624], ["O", 0.7456, 0.734, 0.861], ["O", 0.1011, 0.0747, 0.7347]]}, "definitions": "The barrier for holes is the channel's valence edge less the insulator's, and that for electrons is the insulator's conduction edge less the channel's. By our own rule, the glass's valence edge passes over one filled level for every 20 anions, which in oxides usually puts it 0.2 to 0.7 eV under the highest, and with nitrogen can put it further. Its conduction edge passes over up to as many empty levels that are spread over fewer than ten atoms.", "run_times": ["r²SCAN and HSE06 on the channel's crystal in our DFT code (8 atoms): 26 s on 16 vCPUs (Intel Xeon).", "melt, quench and vibrations of the glass with PET-MAD, 6 runs (93 atoms): 1,514 to 1,642 s each on 4 vCPUs (AMD EPYC).", "r²SCAN relaxation of the glass in our DFT code, 6 runs (93 atoms): 165 to 1,077 s each on 16 vCPUs (AMD EPYC, Intel Xeon).", "levels of the glass in our DFT code, once with HSE06 and twice with dielectric-dependent PBE0, 6 runs (93 atoms): 235 to 712 s each on 16 vCPUs (AMD EPYC, Intel Xeon).", "melt and quench of the insulator on the channel with PET-MAD, 10 runs (202 atoms): 482 to 1,127 s each on 16 vCPUs (AMD EPYC, Intel Xeon).", "r²SCAN relaxation of the stack in our DFT code, 10 runs (202 atoms): 127 to 354 s each on 16 vCPUs (AMD EPYC, Intel Xeon)."]}